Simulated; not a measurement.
{"formula": "Nb(AsF6)F4", "space_group": "P-1", "property": "band gap under pressure", "method": {"name": "r²SCAN+rVV10, from cells of slightly less and more volume with the shape and atoms relaxed, at 0 K", "program": "dft", "known_error": "In our tests of r²SCAN on nine mostly stiff crystals without moments, the gap's dE/d ln V was on average 1.0 eV from the measured one and its dE/dP 7 meV per GPa, though a soft crystal's error per GPa can be many times that."}, "notes": ["Its molecules, chains or layers are only weakly bound to one another, so the modulus, and any slope per GPa, is rough.", "The remaining notes are on the crystal's structure and ground state.", "The gap of a halide in r²SCAN+rVV10 is typically 25 to 35% too narrow, by our tests."], "caution": "Some of these results are doubtful; see the notes after them.", "structure": {"cell": {"a": 5.574, "b": 6.812, "c": 9.284, "alpha": 87.6, "beta": 73.17, "gamma": 78.76}, "sites": [["Nb", "2i", 0.1662, 0.3666, 0.2299], ["As", "2i", 0.4613, 0.2559, 0.6932], ["F", "2i", 0.0032, 0.2207, 0.1438], ["F", "2i", 0.0928, 0.2772, 0.4245], ["F", "2i", 0.1572, 0.5947, 0.1172], ["F", "2i", 0.2152, 0.4603, 0.66], ["F", "2i", 0.254, 0.0969, 0.7242], ["F", "2i", 0.2892, 0.9127, 0.2762], ["F", "2i", 0.3395, 0.5517, 0.3424], ["F", "2i", 0.3591, 0.3395, 0.8769], ["F", "2i", 0.4381, 0.7848, 0.4959], ["F", "2i", 0.494, 0.2409, 0.1458]], "relaxed_in": "r²SCAN+rVV10", "starting_structure": "a guess, made by putting other elements into another crystal's structure, and relaxing or resizing it with learned potentials"}, "values": {"gap_slope_with_pressure_meV_per_GPa": 41.9, "gap_slope_with_log_volume_eV": -0.59, "least_direct_gap_slope_with_log_volume_eV": -0.54, "hydrostatic_bulk_modulus_GPa": 14.0}, "ground_state": {"method": "r²SCAN+rVV10", "program": "dft", "energy_above_hull_meV_per_atom": 0, "band_gap_eV": 5.42, "magnetic_order": "none"}, "notes_on_the_results": {"notes": ["With 2% less and more volume (steps of 0.02 in ln V), and the shape and atoms relaxed, the pressure changes by +0.31 and −0.26 GPa, which is a bulk modulus of 14.0 GPa. Each 1% of volume changes a by 0.15%, b by 0.42% and c by 0.40%, and the angles too.", "The r²SCAN+rVV10 gap changes by +13 meV when squeezed and by −11 meV when stretched, so dE/d ln V is −0.59 eV and dE/dP is 41.9 meV per GPa.", "The least direct gap changes by +12 meV when squeezed and by −10 meV when stretched, so its dE/d ln V is −0.54 eV and its dE/dP is 38.8 meV per GPa.", "A slope of under 1 eV in the volume is within the method's error, so even its sign is unsure."]}, "run_times": {"this_property": ["r²SCAN+rVV10 relaxation in a fixed cell, 11 runs (24 atoms, 140 k-points): from 18 s (1 step) to 58 s (6 steps) on 16 vCPUs, summing to 7.3 min.", "r²SCAN+rVV10 single point with band energies, 3 runs (24 atoms, 32 k-points, bands at 82 k-points): 11 to 26 s each on 16 vCPUs, summing to 51 s.", "Together these used 2.2 vCPU-hours."]}}